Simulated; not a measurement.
{"series": "Fluorite oxides with 6 Lu on cation sites and 3 anion vacancies, in a cell of 32 formula units, stress-free", "what_changes": "the host", "about": "These values are gathered from the members' own records, and the series may have further members that aren't given here. A pair of members is compared in the methods that have both. The methods disagree on it if two put it in opposite orders, each by more than any stated margin, and it's otherwise too close to tell if one is within that margin. Signs are counted likewise. A percentage is null where the mean size is within the margin. Agreement between methods doesn't show that they're right.", "quantities": [{"quantity": "the monoclinic (P2₁/c) phase's energy over the polar phase's, in meV per formula unit"}, {"quantity": "the tetragonal (P4₂/nmc) phase's energy over the polar phase's, in meV per formula unit"}, {"quantity": "the polar phase's gap, in eV", "methods_and_checks": ["DFT, from structures that the learned potential PET-MAD proposed. Each semilocal functional has its own relaxations, and any other method is a single point on those of r²SCAN+rVV10. The gap counts a defect's level. The nearest checks against measurements follow. The HSE06 gap, against a film of Hf0.5Zr0.5O2: 6% too high on 1 value (mark 10%). This met our marks."], "members": [{"member": "Hf0.5Zr0.5O2", "note": "Its own record lists a doubt. The cell that is listed as the polar phase is strongly distorted, and lies 32% of the way to the tetragonal phase.", "r²SCAN+rVV10": 3.73, "r²SCAN": 3.8, "PBEsol": 3.33, "LDA": 3.28, "HSE06": 4.86}, {"member": "HfO2", "note": "The polar phase isn't kept in LDA. Its own record lists a doubt. The cell that is listed as the polar phase is strongly distorted, and lies 39% of the way to the tetragonal phase. Of two searches for the stress-free polar phase, before any neutral vacancy was added, the less distorted cell was kept, which lay 39% of the way to another phase or variant. The other, at 44%, was 16 meV per formula unit lower in r²SCAN+rVV10.", "r²SCAN+rVV10": 4.52, "r²SCAN": 4.55, "PBEsol": 4.01, "HSE06": 5.67}, {"member": "ZrO2", "note": "Its own record lists a doubt. The cell that is listed as the polar phase is strongly distorted, and lies 38% of the way to the tetragonal phase.", "r²SCAN+rVV10": 4.03, "r²SCAN": 4.05, "PBEsol": 3.56, "LDA": 3.56, "HSE06": 5.12}], "agreement": {"margin": 0.03, "all methods": {"on_each_member's_sign": {"agree": 3, "disagree": 0}, "on_each_pair's_order": {"agree": 3, "disagree": 0}}, "r²SCAN against r²SCAN+rVV10": {"on_each_member's_sign": {"agree": 3, "disagree": 0}, "on_each_pair's_order": {"agree": 3, "disagree": 0}, "mean_difference": 0.04, "mean_absolute_difference_as_percent_of_the_mean_size": 1.0, "mean_absolute_difference_in_changes_between_members_as_percent_of_their_mean_size": 6.3}, "PBEsol against r²SCAN+rVV10": {"on_each_member's_sign": {"agree": 3, "disagree": 0}, "on_each_pair's_order": {"agree": 3, "disagree": 0}, "mean_difference": -0.46, "mean_absolute_difference_as_percent_of_the_mean_size": 11.2, "mean_absolute_difference_in_changes_between_members_as_percent_of_their_mean_size": 13.9}, "HSE06 against r²SCAN+rVV10": {"on_each_member's_sign": {"agree": 3, "disagree": 0}, "on_each_pair's_order": {"agree": 3, "disagree": 0}, "mean_difference": 1.12, "mean_absolute_difference_as_percent_of_the_mean_size": 27.4, "mean_absolute_difference_in_changes_between_members_as_percent_of_their_mean_size": 7.6}, "LDA against r²SCAN+rVV10": {"on_each_member's_sign": {"agree": 2, "disagree": 0}, "on_each_pair's_order": {"agree": 1, "disagree": 0}, "mean_difference": -0.46, "mean_absolute_difference_as_percent_of_the_mean_size": 11.9, "mean_absolute_difference_in_changes_between_members_as_percent_of_their_mean_size": 6.7}}}]}